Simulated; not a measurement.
{"formula": "K3NiNp2O9", "space_group": "P3m1", "property": "magnetic ordering temperature, exchange couplings and magnons", "method": {"name": "r²SCAN+U (U = 2.4 eV on Ni and 1 eV on Np) fit to collinear orders' energies, with a classical Monte Carlo", "program": "The DFT code and UppASD 6.0.2", "known_error": "On oxides and fluorides with a U it was mostly too low, and came within a quarter of the measured ordering temperature for 7 of 9 in our first test but only 1 of 11 in a second, where it gave 0.1 to 2 times the measured one, and it was far too high for a ferromagnetic iodide."}, "notes": ["The couplings are from the energies of collinear orders, with the relaxed crystal held. 12 runs were made, in cells of up to 60 atoms. The k-meshes have 12 to 36 points.", "The Curie–Weiss temperature is much rougher than an ordering temperature, and can have the wrong sign where couplings compete.", "With a U the couplings and magnons may still be too strong. Classical spins order too low, which can hide that in the temperature.", "An element's sites are numbered as they come in the structure.", "The remaining notes are on the crystal's structure and ground state.", "The ground state's moments on neptunium are the spins alone, without the orbital moments that spin–orbit coupling brings. The real moments on neptunium, and their order, may be quite different, or they may vanish.", "In our tests on oxides, the gap in r²SCAN with a U missed measured ones by 0.5 eV on average, and was about as often too wide as too narrow.", "With spin–orbit coupling a gap in r²SCAN+U is usually too narrow, so it needn't be nearer the real one than the gap without.", "r²SCAN+U can choose the wrong magnetic order, or give one to a crystal that really has none.", "With a U, an order of the d orbitals can distort a crystal far more than it really does."], "caution": "Some of these results are doubtful; see the notes after them.", "structure": {"cell": {"a": 5.827, "c": 7.176}, "sites": [["K", "1a", 0, 0, 0], ["K", "1b", "1/3", "2/3", 0.3378], ["K", "1c", "2/3", "1/3", 0.653], ["Ni", "1a", 0, 0, 0.4911], ["Np", "1b", "1/3", "2/3", 0.8181], ["Np", "1c", "2/3", "1/3", 0.1774], ["O", "3d", 0.1713, 0.8287, 0.6661], ["O", "3d", 0.4974, 0.5026, 0.9914], ["O", "3d", 0.8314, 0.1686, 0.3281]], "relaxed_in": "r²SCAN+U (U = 2.4 eV on Ni and 1 eV on Np)", "starting_structure": "a calculated one from the Alexandria database"}, "values": {"neel_temperature_K": null}, "ground_state": {"method": "r²SCAN+U", "program": "dft", "energy_above_hull_meV_per_atom": 78, "magnetic_order": "antiferromagnetic"}, "notes_on_the_results": {"notes": ["Because of the f moments of Np, none of the figures below is given as a value.", "They are fitted to E = −Σ J e·e over pairs of unit vectors, so a positive J favours parallel spins. There are 7 couplings, out to 7.2 Å, which take in those of longer bonds. Of the couplings, 6 are too small to tell from none, and taken as none. The fit misses the energies by 1.7 meV per spin, where those energies span 53 meV per spin. So large a misfit could hide weak couplings that matter, so the results are rough. The spins are Ni 2.0 and Np2 1.0 μB, by the orders' net moments. Spin–orbit coupling is left out, and the functional describes the f moments of Np badly, so what follows may be far from the truth.", "The chief couplings in meV, each with the first atom's number of such neighbours: Ni–Np2 +16.5 (3 at 4.05 Å).", "All of one atom's couplings add up to: Ni +49.6, Np2 +49.6 meV.", "In the model this order is stable against every small turn, so no spiral, canting or other order lies lower.", "In a classical Monte Carlo (UppASD) it orders at 70 K, against 192 K in mean field. In one direction its order has next to no stiffness, since its layers or chains are hardly coupled or since couplings cancel, and a lone layer or chain of such spins never quite orders. So the Monte Carlo's figure is only an estimate: the temperature at which the order spreads across the finite sample that was simulated, or across one of its layers. Whether and where the real crystal orders would depend on its anisotropy and on quantum fluctuations, which are left out. The Curie–Weiss temperature is +154 K for these classical spins.", "Magnons, by UppASD's linear spin-wave theory without anisotropy: their band is 149 meV wide, and a softer mode lies below the long waves, so no speed is given for them.", "With the same couplings, quantum spins that all had one S would have mean-field and Curie–Weiss temperatures (S + 1)/S times as large as these classical ones. But the model's moments differ in size, and if the real spins do too, no such factor holds.", "The remaining notes are on the crystal's structure and ground state.", "The crystal's relaxation began in space group P-3m1 with 15 atoms in the primitive cell, and didn't keep that symmetry."]}, "run_times": {"this_property": ["r²SCAN+U single point, 4 runs (30 atoms, 36 k-points, spin-polarised): 2.0 to 2.3 min each on 4 vCPUs (Intel Xeon), summing to 8.8 min.", "r²SCAN+U single point, 8 runs (60 atoms, 12 k-points, spin-polarised): 1.8 to 2.7 min each on 16 vCPUs (Intel Xeon), summing to 17 min.", "UppASD, classical Heisenberg Monte Carlo temperature scan with the model's ground state and spin waves (4 spins and 6 couplings per cell, supercells of some thousands of spins): 39 s on 16 vCPUs (AMD EPYC).", "Together these used 5.4 vCPU-hours."]}}